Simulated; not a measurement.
{"formula": "Sc6AgIn5", "space_group": "Cmmm", "property": "Bader charges", "method": {"name": "r²SCAN, with Bader's analysis of the density", "program": "our DFT code", "known_error": "In our tests on over 100 crystals, our DFT code's and VASP's mean charges of an element differed by 0.01 e in the median, and by about 0.3 e at most, in perchlorates, where our DFT code's match a calculation with all the electrons."}, "notes": ["A Bader charge is not an oxidation state: in a salt it's usually smaller, and in an alloy it also counts how the atoms share the space.", "Our own script averages the atoms' charges, and gives any maximum of the density on a bond between two like atoms of a non-metal or metalloid to those atoms.", "Electrons between the atoms, as in an electride, count as an atom's unless the density has a maximum there.", "The remaining notes are on the crystal's structure and ground state.", "r²SCAN can give a metal moments that are too large, or that the real one lacks, and can choose the wrong order."], "structure": {"cell": {"a": 4.559, "b": 13.703, "c": 8.407}, "sites": [["Sc", "4k", 0, 0, 0.246], ["Sc", "8n", 0, 0.3339, 0.2474], ["Ag", "2b", 0.5, 0, 0], ["In", "2c", 0.5, 0, 0.5], ["In", "4i", 0, 0.1634, 0], ["In", "4j", 0, 0.1669, 0.5]], "relaxed_in": "r²SCAN", "starting_structure": "a calculated one from the Alexandria database"}, "values": {"mean_charges_e": {"Sc": 1.32, "Ag": -1.35, "In": -1.31}, "mean_basin_volumes_Å3": {"Sc": 13.5, "Ag": 27.8, "In": 30.8}}, "ground_state": {"method": "r²SCAN", "program": "our DFT code", "energy_above_hull_meV_per_atom": 15, "magnetic_order": "antiferromagnetic"}, "run_times": {"this_property": ["Our DFT code, r²SCAN single point with Bader charges (12 atoms, 384 k-points, spin-polarised): 77 s on 16 vCPUs (AMD EPYC)."]}}